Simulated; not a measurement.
{"formula": "Y6P5Se", "space_group": "C2/m", "property": "relaxed structure and formation energy", "method": {"name": "r²SCAN", "program": "dft", "known_error": "On compounds other than oxides and halides in our tests, it missed measured formation enthalpies by 0.06 eV per atom and volumes by 1.6% on average. Its competing phases and elements may have used any of our builds. Put on one zero, their energies agreed within 0.13 meV per atom in nine of ten, but about one magnetic run in fifty ended in another state."}, "notes": ["A learned potential took the relaxation's first steps, and DFT finished it. No distortion of lower symmetry was looked for, except any that an order of spins or orbitals brings, so the crystal may be unstable against one.", "The hull is built from a list of measured and predicted phases of these elements, in the same method. Most of those were relaxed by a learned potential and then loosely by DFT, which in a few left the potential's cell as it was.", "In our tests the cohesive energies of 22 transition metals missed by 0.4 eV per atom on average, and a compound carries its elements' errors in proportion.", "The states at the Fermi level are averaged over about 0.1 eV.", "A label such as Y1 counts that element's sites, in the structure's order.", "The formation energy is relative to hcp Y (ferromagnetic in r²SCAN, unlike the real metal; the moments lower that metal by about 40 meV per Y atom), black P (measured enthalpies usually start from red P or else from white P, which lies higher) and trigonal Se.", "Our list of phases has no other structure of this formula, so none was compared."], "values": {"formation_energy_eV_per_atom": -1.962, "energy_above_hull_meV_per_atom": 0, "cohesive_energy_eV_per_atom": 5.64, "band_gap_eV": 0.0, "states_at_fermi_level_per_eV_per_atom": 0.16, "unenhanced_sommerfeld_coefficient_mJ_per_K2_per_mol_of_atoms": 0.38, "density_g_per_cm3": 4.6, "volume_Å3_per_atom": 23.06, "magnetic_order": "none", "dimensions_of_bonding": 3, "is_polar": false, "nearest_neighbours_Å": {"Y–P": 2.78, "Y–Se": 2.92}, "neighbours": {"Y1": "5 P (1 at 2.78, 2 at 2.83 and 2 at 2.84 Å) and 1 Se at 2.92 Å [YP₅Se octahedron]", "Y2": "5 P at 2.79 to 2.86 Å and 1 Se at 2.92 Å [YP₅Se octahedron]", "P1": "6 Y (2 at 2.78 and 4 at 2.85 Å)", "P2": "6 Y (2 at 2.79, 2 at 2.83 and 2 at 2.86 Å)", "P3": "6 Y at 2.84 Å", "Se": "6 Y at 2.92 Å"}, "shortest_distances_of_other_pairs_Å": {"Y–Y": 3.93}, "lowest_mixture_of_other_formulas": [{"formula": "Y5P4Se", "space_group": "C2/m", "share_of_atoms": 0.833, "formation_energy_eV_per_atom": -1.971, "structure_is_by_analogy": true}, {"formula": "YP", "space_group": "Fm-3m", "share_of_atoms": 0.167, "formation_energy_eV_per_atom": -1.872, "structure_is_from": "the Materials Project"}], "energy_above_that_mixture_meV_per_atom": -7}, "structure": {"cell": {"a": 6.977, "b": 12.073, "c": 6.972, "beta": 109.53}, "sites": [["Y", "4i", 0.2425, 0, 0.7554], ["Y", "8j", 0.2436, 0.1713, 0.245], ["P", "2a", 0, 0, 0], ["P", "4g", 0, 0.3357, 0], ["P", "4h", 0, 0.1669, 0.5], ["Se", "2d", 0, 0.5, 0.5]], "relaxed_in": "r²SCAN", "before_relaxation": {"source": "a calculated one from the Alexandria database", "space_group": "C2/m", "cell": {"a": 6.975, "b": 12.07, "c": 6.975, "beta": 109.47}, "sites": [["Y", "4i", 0.2424, 0, 0.7553], ["Y", "8j", 0.2434, 0.1714, 0.2448], ["P", "2a", 0, 0, 0], ["P", "4g", 0, 0.3359, 0], ["P", "4h", 0, 0.1671, 0.5], ["Se", "2d", 0, 0.5, 0.5]]}}, "notes_on_the_results": {"notes": ["Through its 5 P and 1 Se, each Y shares edges with 12 Y, and corners with 6 Y (Y–P/Se–Y 177 to 180°).", "The relaxed crystal is itself among the listed phases, one from Alexandria.", "No lower state came from starting with parallel spins."]}, "run_times": {"relaxation_and_ground_state": ["The learned potential PET-MAD, first guess at the structure, which DFT may not use (12 atoms): 19 s on 4 vCPUs (AMD EPYC).", "r²SCAN single point, 2 runs (12 atoms): 14 s (5×5×5 k-mesh, light settings) and 18 s (32 k-points, spin-polarised) on 4 vCPUs (AMD EPYC).", "r²SCAN single point, 3 runs (12 atoms): from 6 s (5×5×5 k-mesh, spin-polarised, light settings) to 11 s (288 k-points) on 16 vCPUs (AMD EPYC), summing to 25 s.", "r²SCAN relaxation (12 atoms, 135 k-points, 4 steps): 12 s on 16 vCPUs (AMD EPYC).", "r²SCAN single point with band energies (12 atoms, 192 k-points, bands at 230 k-points): 20 s on 16 vCPUs (AMD EPYC).", "Together these used 19 vCPU-minutes."]}}